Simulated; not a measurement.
{"material": "amorphous Nb₀.₇Er₀.₃O₂.₂ on 4H-SiC", "family": "amorphous insulators on GaN and silicon carbide", "design": {"channel": "4H-SiC", "host": "Nb", "guest": "Er", "share": 0.3, "nitrogen": 0}, "what": "one periodic stack of amorphous Nb₀.₇Er₀.₃O₂.₂ and 4H-SiC(0001), with two interfaces", "formula": "Er9Nb21C120H24O78Si120", "method": "Quenched from the melt with the learned potential PET-MAD, and partly relaxed in r²SCAN (our DFT code) with the channel's inner planes held. The barriers use this stack's line-up, HSE06 edges for the channel, and dielectric-dependent PBE0 edges for the vibrating glass. The channel is two mirrored halves, whose backs are capped with hydrogen and face each other across a gap.", "check_against_measurements": {"summary": "Barriers for holes were compared with 18 photoemission values from three groups, mostly of simple oxides on GaN. A change of insulator within one group's values was 0.63 eV off, against 1.03 eV for predicting no change, but among the metal oxides alone it was hardly better than predicting no change. Barriers for electrons failed the same check (1.6 eV off, no better than no change), and oxynitrides, the interface's own dipole and the other properties are unchecked.", "properties": {"barrier for holes": {"bar": "missed, with an error in a change of 0.63 eV, where 0.5 was allowed and predicting no change gives 1.03", "least_change_taken_as_resolved": "0.65 eV"}}, "failed": {"barrier for electrons": "an error in a change of 1.63 eV, against a bar of 0.50 and 1.60 for predicting no change"}}, "known_limit": "Against 12 measured cases on GaN and SiC, ten of this method's conduction edges were within about 0.8 eV, as often high as low. MgO's was about 3 eV too low, and that of an oxide of Al and Ti 1.5 eV too high. So a change in the barrier for electrons between insulators was no better than predicting none. Where our DFT code holds a lanthanide's 4f shell in the core, it uses pslibrary's PAW files with an added f projector. That projector was set by agreement with VASP, so a repeat in VASP isn't wholly independent.", "caveats": ["The learned potential treated Er as Y. DFT has Er with its 4f shell in the core, so the edges leave out any 4f levels.", "By our own rule, a cell is partly crystallised if its cations' strongest Bragg peak is over half a perfect crystal's. Glassy ones have 0.15 to 0.4 of it, and some lie between.", "The hybrid's gaps of these glasses can miss those of real films by about 2 eV either way. Silica's is 9.9 eV against a measured 8.9 (Afanas'ev and Stesmans, 2000), and MgO's barriers on GaN are 2.3 eV for holes and 0.1 for electrons, against a measured 1.2 and 2.8 (Supardan and colleagues, 2019)."], "quench_ps": 13.8, "partly_crystallised": false, "strongest_bragg_peak_of_the_cations": 0.427, "barriers_ev": {"electrons": 0.342, "holes": 1.695}, "r2scan_gap_at_one_k_point_ev": 2.095, "largest_force_left_ev_angstrom": 0.08, "structure_from_learned_potential": {"lattice_angstrom": [[9.228, 5.328, 0.0], [-9.228, 5.328, 0.0], [0.0, 0.0, 48.929]], "sites_fractional": [["Si", 0.9974, 0.4972, 0.5606], ["Si", 0.1664, 0.8348, 0.5603], ["Si", 0.9967, 0.9935, 0.5608], ["Si", 0.1663, 0.3353, 0.5597], ["Si", 0.3338, 0.6656, 0.5597], ["Si", 0.3339, 0.1653, 0.5599], ["Si", 0.4979, 0.499, 0.5594], ["Si", 0.663, 0.8349, 0.5608], ["Si", 0.497, 0.9986, 0.5602], ["Si", 0.6676, 0.3357, 0.5602], ["Si", 0.834, 0.6647, 0.5605], ["Si", 0.8384, 0.169, 0.5609], ["C", 0.1658, 0.6659, 0.5483], ["C", 0.333, 0.9996, 0.5467], ["C", 0.1647, 0.1652, 0.5486], ["C", 0.3324, 0.4994, 0.5465], ["C", 0.4982, 0.8334, 0.5469], ["C", 0.4998, 0.3331, 0.5473], ["C", 0.6668, 0.6678, 0.5485], ["C", 0.8325, 0.9994, 0.5479], ["C", 0.6676, 0.1664, 0.5488], ["C", 0.8333, 0.4999, 0.5469], ["C", 0.9988, 0.8307, 0.547], ["C", 0.0005, 0.3338, 0.5468], ["Si", 0.1663, 0.6665, 0.5091], ["Si", 0.3332, 0.9997, 0.5085], ["Si", 0.166, 0.1662, 0.5091], ["Si", 0.3329, 0.4998, 0.5083], ["Si", 0.4996, 0.8334, 0.5086], ["Si", 0.5, 0.3333, 0.5087], ["Si", 0.667, 0.6672, 0.5091], ["Si", 0.8332, 0.9999, 0.509], ["Si", 0.6669, 0.1666, 0.5092], ["Si", 0.8335, 0.5002, 0.5086], ["Si", 0.9996, 0.8327, 0.5087], ["Si", 1.0, 0.3334, 0.5085], ["C", 0.1667, 0.5, 0.4959], ["C", 0.3333, 0.8333, 0.4959], ["C", 0.1667, 1.0, 0.4959], ["C", 0.3333, 0.3333, 0.4959], ["C", 0.5, 0.6667, 0.4959], ["C", 0.5, 0.1667, 0.4959], ["C", 0.6667, 0.5, 0.4959], ["C", 0.8333, 0.8333, 0.4959], ["C", 0.6667, 1.0, 0.4959], ["C", 0.8333, 0.3333, 0.4959], ["C", 0.0, 0.6667, 0.4959], ["C", 0.0, 0.1667, 0.4959], ["Si", 0.1667, 0.5, 0.4572], ["Si", 0.3333, 0.8333, 0.4572], ["Si", 0.1667, 1.0, 0.4572], ["Si", 0.3333, 0.3333, 0.4572], ["Si", 0.5, 0.6667, 0.4572], ["Si", 0.5, 0.1667, 0.4572], ["Si", 0.6667, 0.5, 0.4572], ["Si", 0.8333, 0.8333, 0.4572], ["Si", 0.6667, 1.0, 0.4572], ["Si", 0.8333, 0.3333, 0.4572], ["Si", 0.0, 0.6667, 0.4572], ["Si", 0.0, 0.1667, 0.4572], ["C", 0.1667, 0.6667, 0.4443], ["C", 0.3333, 0.0, 0.4443], ["C", 0.1667, 0.1667, 0.4443], ["C", 0.3333, 0.5, 0.4443], ["C", 0.5, 0.8333, 0.4443], ["C", 0.5, 0.3333, 0.4443], ["C", 0.6667, 0.6667, 0.4443], ["C", 0.8333, 0.0, 0.4443], ["C", 0.6667, 0.1667, 0.4443], ["C", 0.8333, 0.5, 0.4443], ["C", 0.0, 0.8333, 0.4443], ["C", 0.0, 0.3333, 0.4443], ["Si", 0.1667, 0.6667, 0.4057], ["Si", 0.3333, 0.0, 0.4057], ["Si", 0.1667, 0.1667, 0.4057], ["Si", 0.3333, 0.5, 0.4057], ["Si", 0.5, 0.8333, 0.4057], ["Si", 0.5, 0.3333, 0.4057], ["Si", 0.6667, 0.6667, 0.4057], ["Si", 0.8333, 0.0, 0.4057], ["Si", 0.6667, 0.1667, 0.4057], ["Si", 0.8333, 0.5, 0.4057], ["Si", 0.0, 0.8333, 0.4057], ["Si", 0.0, 0.3333, 0.4057], ["C", 1.0, 0.5, 0.3929], ["C", 0.1667, 0.8333, 0.3929], ["C", 0.0, 0.0, 0.3929], ["C", 0.1667, 0.3333, 0.3929], ["C", 0.3333, 0.6667, 0.3929], ["C", 0.3333, 0.1667, 0.3929], ["C", 0.5, 0.5, 0.3929], ["C", 0.6667, 0.8333, 0.3929], ["C", 0.5, 1.0, 0.3929], ["C", 0.6667, 0.3333, 0.3929], ["C", 0.8333, 0.6667, 0.3929], ["C", 0.8333, 0.1667, 0.3929], ["Si", 1.0, 0.5, 0.3542], ["Si", 0.1667, 0.8333, 0.3542], ["Si", 0.0, 0.0, 0.3542], ["Si", 0.1667, 0.3333, 0.3542], ["Si", 0.3333, 0.6667, 0.3542], ["Si", 0.3333, 0.1667, 0.3542], ["Si", 0.5, 0.5, 0.3542], ["Si", 0.6667, 0.8333, 0.3542], ["Si", 0.5, 1.0, 0.3542], ["Si", 0.6667, 0.3333, 0.3542], ["Si", 0.8333, 0.6667, 0.3542], ["Si", 0.8333, 0.1667, 0.3542], ["C", 0.1667, 0.6667, 0.3414], ["C", 0.3333, 0.0, 0.3414], ["C", 0.1667, 0.1667, 0.3414], ["C", 0.3333, 0.5, 0.3414], ["C", 0.5, 0.8333, 0.3414], ["C", 0.5, 0.3333, 0.3414], ["C", 0.6667, 0.6667, 0.3414], ["C", 0.8333, 0.0, 0.3414], ["C", 0.6667, 0.1667, 0.3414], ["C", 0.8333, 0.5, 0.3414], ["C", 0.0, 0.8333, 0.3414], ["C", 0.0, 0.3333, 0.3414], ["H", 0.1667, 0.6667, 0.3195], ["H", 0.3333, 0.0, 0.3195], ["H", 0.1667, 0.1667, 0.3195], ["H", 0.3333, 0.5, 0.3195], ["H", 0.5, 0.8333, 0.3195], ["H", 0.5, 0.3333, 0.3195], ["H", 0.6667, 0.6667, 0.3195], ["H", 0.8333, 0.0, 0.3195], ["H", 0.6667, 0.1667, 0.3195], ["H", 0.8333, 0.5, 0.3195], ["H", 0.0, 0.8333, 0.3195], ["H", 0.0, 0.3333, 0.3195], ["Si", 0.0033, 0.5041, 0.9994], ["Si", 0.1686, 0.8352, 0.0002], ["Si", 0.0019, 0.0052, 1.0], ["Si", 0.1675, 0.3351, 0.9996], ["Si", 0.3326, 0.6668, 0.0003], ["Si", 0.334, 0.1687, 0.9991], ["Si", 0.5038, 0.5034, 0.0007], ["Si", 0.6685, 0.8376, 0.0003], ["Si", 0.5031, 0.0034, 0.9984], ["Si", 0.6657, 0.3369, 0.9986], ["Si", 0.8387, 0.6701, 0.0002], ["Si", 0.8351, 0.1677, 0.9993], ["C", 0.168, 0.6691, 0.0133], ["C", 0.336, 0.002, 0.0119], ["C", 0.1684, 0.1699, 0.0126], ["C", 0.3347, 0.5008, 0.0126], ["C", 0.5, 0.8354, 0.0122], ["C", 0.5005, 0.3351, 0.0129], ["C", 0.6712, 0.6711, 0.0126], ["C", 0.8347, 0.0021, 0.0133], ["C", 0.6681, 0.1701, 0.0117], ["C", 0.8345, 0.5012, 0.0123], ["C", 0.0026, 0.8375, 0.0125], ["C", 0.0012, 0.3357, 0.0122], ["Si", 0.1669, 0.6671, 0.0515], ["Si", 0.3342, 0.0003, 0.0509], ["Si", 0.1671, 0.1675, 0.0513], ["Si", 0.3332, 0.4996, 0.0514], ["Si", 0.4998, 0.8341, 0.0512], ["Si", 0.5, 0.3334, 0.0513], ["Si", 0.6678, 0.6676, 0.0514], ["Si", 0.8336, 0.0004, 0.0515], ["Si", 0.6668, 0.1674, 0.0508], ["Si", 0.8333, 0.4997, 0.0511], ["Si", 0.0003, 0.8341, 0.0513], ["Si", 0.0, 0.3336, 0.0511], ["C", 0.1667, 0.5, 0.0642], ["C", 0.3333, 0.8333, 0.0642], ["C", 0.1667, 1.0, 0.0642], ["C", 0.3333, 0.3333, 0.0642], ["C", 0.5, 0.6667, 0.0642], ["C", 0.5, 0.1667, 0.0642], ["C", 0.6667, 0.5, 0.0642], ["C", 0.8333, 0.8333, 0.0642], ["C", 0.6667, 1.0, 0.0642], ["C", 0.8333, 0.3333, 0.0642], ["C", 0.0, 0.6667, 0.0642], ["C", 0.0, 0.1667, 0.0642], ["Si", 0.1667, 0.5, 0.1029], ["Si", 0.3333, 0.8333, 0.1029], ["Si", 0.1667, 1.0, 0.1029], ["Si", 0.3333, 0.3333, 0.1029], ["Si", 0.5, 0.6667, 0.1029], ["Si", 0.5, 0.1667, 0.1029], ["Si", 0.6667, 0.5, 0.1029], ["Si", 0.8333, 0.8333, 0.1029], ["Si", 0.6667, 1.0, 0.1029], ["Si", 0.8333, 0.3333, 0.1029], ["Si", 0.0, 0.6667, 0.1029], ["Si", 0.0, 0.1667, 0.1029], ["C", 0.1667, 0.6667, 0.1158], ["C", 0.3333, 0.0, 0.1158], ["C", 0.1667, 0.1667, 0.1158], ["C", 0.3333, 0.5, 0.1158], ["C", 0.5, 0.8333, 0.1158], ["C", 0.5, 0.3333, 0.1158], ["C", 0.6667, 0.6667, 0.1158], ["C", 0.8333, 0.0, 0.1158], ["C", 0.6667, 0.1667, 0.1158], ["C", 0.8333, 0.5, 0.1158], ["C", 0.0, 0.8333, 0.1158], ["C", 0.0, 0.3333, 0.1158], ["Si", 0.1667, 0.6667, 0.1544], ["Si", 0.3333, 0.0, 0.1544], ["Si", 0.1667, 0.1667, 0.1544], ["Si", 0.3333, 0.5, 0.1544], ["Si", 0.5, 0.8333, 0.1544], ["Si", 0.5, 0.3333, 0.1544], ["Si", 0.6667, 0.6667, 0.1544], ["Si", 0.8333, 0.0, 0.1544], ["Si", 0.6667, 0.1667, 0.1544], ["Si", 0.8333, 0.5, 0.1544], ["Si", 0.0, 0.8333, 0.1544], ["Si", 0.0, 0.3333, 0.1544], ["C", 1.0, 0.5, 0.1671], ["C", 0.1667, 0.8333, 0.1671], ["C", 0.0, 0.0, 0.1671], ["C", 0.1667, 0.3333, 0.1671], ["C", 0.3333, 0.6667, 0.1671], ["C", 0.3333, 0.1667, 0.1671], ["C", 0.5, 0.5, 0.1671], ["C", 0.6667, 0.8333, 0.1671], ["C", 0.5, 1.0, 0.1671], ["C", 0.6667, 0.3333, 0.1671], ["C", 0.8333, 0.6667, 0.1671], ["C", 0.8333, 0.1667, 0.1671], ["Si", 1.0, 0.5, 0.2058], ["Si", 0.1667, 0.8333, 0.2058], ["Si", 0.0, 0.0, 0.2058], ["Si", 0.1667, 0.3333, 0.2058], ["Si", 0.3333, 0.6667, 0.2058], ["Si", 0.3333, 0.1667, 0.2058], ["Si", 0.5, 0.5, 0.2058], ["Si", 0.6667, 0.8333, 0.2058], ["Si", 0.5, 1.0, 0.2058], ["Si", 0.6667, 0.3333, 0.2058], ["Si", 0.8333, 0.6667, 0.2058], ["Si", 0.8333, 0.1667, 0.2058], ["C", 0.1667, 0.6667, 0.2187], ["C", 0.3333, 0.0, 0.2187], ["C", 0.1667, 0.1667, 0.2187], ["C", 0.3333, 0.5, 0.2187], ["C", 0.5, 0.8333, 0.2187], ["C", 0.5, 0.3333, 0.2187], ["C", 0.6667, 0.6667, 0.2187], ["C", 0.8333, 0.0, 0.2187], ["C", 0.6667, 0.1667, 0.2187], ["C", 0.8333, 0.5, 0.2187], ["C", 0.0, 0.8333, 0.2187], ["C", 0.0, 0.3333, 0.2187], ["H", 0.1667, 0.6667, 0.2406], ["H", 0.3333, 0.0, 0.2406], ["H", 0.1667, 0.1667, 0.2406], ["H", 0.3333, 0.5, 0.2406], ["H", 0.5, 0.8333, 0.2406], ["H", 0.5, 0.3333, 0.2406], ["H", 0.6667, 0.6667, 0.2406], ["H", 0.8333, 0.0, 0.2406], ["H", 0.6667, 0.1667, 0.2406], ["H", 0.8333, 0.5, 0.2406], ["H", 0.0, 0.8333, 0.2406], ["H", 0.0, 0.3333, 0.2406], ["O", 0.0082, 0.3371, 0.9237], ["O", 0.0207, 0.522, 0.9663], ["Nb", 0.5082, 0.3379, 0.874], ["Nb", 0.1934, 0.5141, 0.9397], ["Er", 0.8318, 0.9965, 0.6238], ["Er", 0.5297, 0.6686, 0.8927], ["O", 0.6559, 0.4565, 0.647], ["Er", 0.4345, 0.8931, 0.7449], ["O", 0.6464, 0.8992, 0.762], ["O", 0.7748, 0.9332, 0.8217], ["O", 0.5328, 0.394, 0.9177], ["Nb", 0.0035, 0.8202, 0.6223], ["O", 0.6887, 0.1715, 0.9214], ["O", 0.8407, 0.0282, 0.921], ["O", 0.162, 0.3668, 0.7007], ["O", 0.8648, 0.179, 0.5943], ["O", 0.1443, 0.6409, 0.9206], ["O", 0.3868, 0.1497, 0.8894], ["O", 0.1748, 0.4882, 0.6382], ["O", 0.0084, 0.0231, 0.9666], ["Nb", 0.0015, 0.3426, 0.6231], ["O", 0.3353, 0.1656, 0.9663], ["O", 0.3015, 0.9913, 0.7489], ["O", 0.4729, 0.7019, 0.8471], ["O", 0.0941, 0.6246, 0.8139], ["O", 0.6332, 0.9585, 0.6427], ["O", 0.3056, 0.1854, 0.6881], ["O", 0.5459, 0.8606, 0.9137], ["O", 0.1682, 0.5244, 0.8557], ["O", 0.3421, 0.1572, 0.593], ["Er", 0.3323, 0.5655, 0.69], ["O", 0.3481, 0.663, 0.5932], ["O", 0.1698, 0.9819, 0.6391], ["Er", 0.4792, 0.1755, 0.9364], ["O", 0.8492, 0.6665, 0.966], ["O", 0.8424, 0.6583, 0.5944], ["Er", 0.1117, 0.3052, 0.7781], ["O", 0.126, 0.9114, 0.795], ["O", 0.8418, 0.0409, 0.7047], ["O", 0.9814, 0.3114, 0.8141], ["O", 0.845, 0.516, 0.923], ["O", 0.0217, 0.0715, 0.7876], ["O", 0.0585, 0.0518, 0.8489], ["Nb", 0.3482, 0.0369, 0.6222], ["O", 0.9807, 0.9669, 0.5939], ["Nb", 0.0175, 0.1549, 0.9384], ["O", 0.4927, 0.4857, 0.6899], ["O", 0.0629, 0.0237, 0.7301], ["O", 0.5172, 0.0125, 0.9642], ["O", 0.5377, 0.3483, 0.8373], ["O", 0.1656, 0.8493, 0.5934], ["O", 0.3716, 0.4181, 0.8694], ["O", 0.9235, 0.231, 0.753], ["O", 0.6554, 0.5789, 0.8676], ["O", 0.2341, 0.8932, 0.8482], ["Nb", 0.1758, 0.0518, 0.7597], ["O", 0.16, 0.3363, 0.9653], ["O", 0.8918, 0.7503, 0.8287], ["Nb", 0.3429, 0.4929, 0.6185], ["O", 0.8152, 0.4605, 0.827], ["O", 0.6825, 0.3409, 0.8833], ["Nb", 0.6647, 0.9812, 0.9398], ["O", 0.3864, 0.8453, 0.7958], ["Nb", 0.7129, 0.5671, 0.8318], ["Nb", 0.4854, 0.8351, 0.6221], ["O", 0.6218, 0.0872, 0.7284], ["Er", 0.5724, 0.7942, 0.8021], ["Nb", 0.7746, 0.0649, 0.7375], ["O", 0.3595, 0.718, 0.7187], ["O", 0.4808, 0.987, 0.594], ["Nb", 0.451, 0.3279, 0.6698], ["O", 0.6154, 0.611, 0.8066], ["O", 0.5263, 0.5201, 0.9675], ["Nb", 0.0265, 0.6998, 0.939], ["O", 0.6925, 0.6889, 0.9216], ["O", 0.914, 0.347, 0.8714], ["O", 0.9668, 0.646, 0.6376], ["O", 0.1323, 0.1399, 0.9137], ["O", 0.65, 0.8478, 0.5941], ["O", 0.1553, 0.8256, 0.9666], ["O", 0.6528, 0.3458, 0.9651], ["Nb", 0.8334, 0.3452, 0.9052], ["O", 0.4792, 0.4952, 0.5927], ["Nb", 0.6661, 0.5363, 0.9414], ["Nb", 0.2171, 0.8237, 0.8137], ["O", 0.4528, 0.6584, 0.6413], ["Nb", 0.9784, 0.4431, 0.8356], ["Nb", 0.9539, 0.951, 0.8192], ["O", 0.3425, 0.8617, 0.6374], ["Nb", 0.3218, 0.5143, 0.8419], ["O", 0.4729, 0.1713, 0.6452], ["O", 0.2946, 0.4808, 0.8053], ["O", 0.3325, 0.535, 0.9167], ["O", 0.6752, 0.3527, 0.5934], ["O", 0.8489, 0.3525, 0.6397], ["O", 0.3193, 0.6476, 0.9671], ["Er", 0.1587, 0.9956, 0.8814], ["O", 0.9956, 0.1944, 0.6443], ["O", 0.9829, 0.4785, 0.5938], ["O", 0.046, 0.8282, 0.9131], ["O", 0.836, 0.1523, 0.9662], ["Er", 0.0727, 0.1512, 0.6926], ["O", 0.3405, 0.354, 0.6419], ["O", 0.2712, 0.2483, 0.7637], ["Nb", 0.7909, 0.4781, 0.6231], ["O", 0.1705, 0.3557, 0.5937], ["O", 0.8794, 0.8463, 0.6433], ["O", 0.6634, 0.8507, 0.9669]]}, "structure_after_r2scan": {"lattice_angstrom": [[9.228, 5.328, 0.0], [-9.228, 5.328, 0.0], [0.0, 0.0, 48.929]], "sites_fractional": [["Si", 0.9965, 0.4964, 0.5607], ["Si", 0.1656, 0.8344, 0.5604], ["Si", 0.9958, 0.9928, 0.5607], ["Si", 0.1653, 0.3346, 0.5597], ["Si", 0.3333, 0.6654, 0.5598], ["Si", 0.3335, 0.1647, 0.56], ["Si", 0.497, 0.4982, 0.5594], ["Si", 0.6624, 0.8345, 0.5607], ["Si", 0.4962, 0.998, 0.5603], ["Si", 0.6668, 0.3353, 0.5602], ["Si", 0.8332, 0.6641, 0.5605], ["Si", 0.8377, 0.1682, 0.5608], ["C", 0.1652, 0.6654, 0.5486], ["C", 0.3323, 0.999, 0.5468], ["C", 0.1643, 0.1648, 0.5488], ["C", 0.3318, 0.499, 0.5466], ["C", 0.4977, 0.8331, 0.547], ["C", 0.4991, 0.3327, 0.5473], ["C", 0.666, 0.6672, 0.5486], ["C", 0.832, 0.9989, 0.5479], ["C", 0.6669, 0.166, 0.5489], ["C", 0.8328, 0.4994, 0.547], ["C", 0.9981, 0.8302, 0.547], ["C", 0.9998, 0.3333, 0.5469], ["Si", 0.1662, 0.6663, 0.5092], ["Si", 0.3331, 0.9996, 0.5086], ["Si", 0.1659, 0.1661, 0.5092], ["Si", 0.3328, 0.4998, 0.5084], ["Si", 0.4995, 0.8334, 0.5086], ["Si", 0.4999, 0.3332, 0.5087], ["Si", 0.6668, 0.667, 0.5092], ["Si", 0.833, 0.9997, 0.509], ["Si", 0.6668, 0.1665, 0.5093], ["Si", 0.8335, 0.5001, 0.5087], ["Si", 0.9995, 0.8325, 0.5087], ["Si", 0.9998, 0.3333, 0.5086], ["C", 0.1667, 0.5, 0.4959], ["C", 0.3333, 0.8333, 0.4959], ["C", 0.1667, 1.0, 0.4959], ["C", 0.3333, 0.3333, 0.4959], ["C", 0.5, 0.6667, 0.4959], ["C", 0.5, 0.1667, 0.4959], ["C", 0.6667, 0.5, 0.4959], ["C", 0.8333, 0.8333, 0.4959], ["C", 0.6667, 1.0, 0.4959], ["C", 0.8333, 0.3333, 0.4959], ["C", 0.0, 0.6667, 0.4959], ["C", 0.0, 0.1667, 0.4959], ["Si", 0.1667, 0.5, 0.4572], ["Si", 0.3333, 0.8333, 0.4572], ["Si", 0.1667, 1.0, 0.4572], ["Si", 0.3333, 0.3333, 0.4572], ["Si", 0.5, 0.6667, 0.4572], ["Si", 0.5, 0.1667, 0.4572], ["Si", 0.6667, 0.5, 0.4572], ["Si", 0.8333, 0.8333, 0.4572], ["Si", 0.6667, 1.0, 0.4572], ["Si", 0.8333, 0.3333, 0.4572], ["Si", 0.0, 0.6667, 0.4572], ["Si", 0.0, 0.1667, 0.4572], ["C", 0.1667, 0.6667, 0.4443], ["C", 0.3333, 0.0, 0.4443], ["C", 0.1667, 0.1667, 0.4443], ["C", 0.3333, 0.5, 0.4443], ["C", 0.5, 0.8333, 0.4443], ["C", 0.5, 0.3333, 0.4443], ["C", 0.6667, 0.6667, 0.4443], ["C", 0.8333, 0.0, 0.4443], ["C", 0.6667, 0.1667, 0.4443], ["C", 0.8333, 0.5, 0.4443], ["C", 0.0, 0.8333, 0.4443], ["C", 0.0, 0.3333, 0.4443], ["Si", 0.1667, 0.6667, 0.4057], ["Si", 0.3333, 0.0, 0.4057], ["Si", 0.1667, 0.1667, 0.4057], ["Si", 0.3333, 0.5, 0.4057], ["Si", 0.5, 0.8333, 0.4057], ["Si", 0.5, 0.3333, 0.4057], ["Si", 0.6667, 0.6667, 0.4057], ["Si", 0.8333, 0.0, 0.4057], ["Si", 0.6667, 0.1667, 0.4057], ["Si", 0.8333, 0.5, 0.4057], ["Si", 0.0, 0.8333, 0.4057], ["Si", 0.0, 0.3333, 0.4057], ["C", 1.0, 0.5, 0.3929], ["C", 0.1667, 0.8333, 0.3929], ["C", 0.0, 0.0, 0.3929], ["C", 0.1667, 0.3333, 0.3929], ["C", 0.3333, 0.6667, 0.3929], ["C", 0.3333, 0.1667, 0.3929], ["C", 0.5, 0.5, 0.3929], ["C", 0.6667, 0.8333, 0.3929], ["C", 0.5, 1.0, 0.3929], ["C", 0.6667, 0.3333, 0.3929], ["C", 0.8333, 0.6667, 0.3929], ["C", 0.8333, 0.1667, 0.3929], ["Si", 1.0, 0.5, 0.3542], ["Si", 0.1667, 0.8333, 0.3542], ["Si", 0.0, 0.0, 0.3542], ["Si", 0.1667, 0.3333, 0.3542], ["Si", 0.3333, 0.6667, 0.3542], ["Si", 0.3333, 0.1667, 0.3542], ["Si", 0.5, 0.5, 0.3542], ["Si", 0.6667, 0.8333, 0.3542], ["Si", 0.5, 1.0, 0.3542], ["Si", 0.6667, 0.3333, 0.3542], ["Si", 0.8333, 0.6667, 0.3542], ["Si", 0.8333, 0.1667, 0.3542], ["C", 0.1667, 0.6667, 0.3414], ["C", 0.3333, 0.0, 0.3414], ["C", 0.1667, 0.1667, 0.3414], ["C", 0.3333, 0.5, 0.3414], ["C", 0.5, 0.8333, 0.3414], ["C", 0.5, 0.3333, 0.3414], ["C", 0.6667, 0.6667, 0.3414], ["C", 0.8333, 0.0, 0.3414], ["C", 0.6667, 0.1667, 0.3414], ["C", 0.8333, 0.5, 0.3414], ["C", 0.0, 0.8333, 0.3414], ["C", 0.0, 0.3333, 0.3414], ["H", 0.1667, 0.6667, 0.3195], ["H", 0.3333, 0.0, 0.3195], ["H", 0.1667, 0.1667, 0.3195], ["H", 0.3333, 0.5, 0.3195], ["H", 0.5, 0.8333, 0.3195], ["H", 0.5, 0.3333, 0.3195], ["H", 0.6667, 0.6667, 0.3195], ["H", 0.8333, 0.0, 0.3195], ["H", 0.6667, 0.1667, 0.3195], ["H", 0.8333, 0.5, 0.3195], ["H", 0.0, 0.8333, 0.3195], ["H", 0.0, 0.3333, 0.3195], ["Si", 0.0025, 0.5019, 0.9996], ["Si", 0.1674, 0.833, 0.0003], ["Si", 0.001, 0.0031, 0.0002], ["Si", 0.1664, 0.3326, 0.9997], ["Si", 0.3316, 0.6646, 0.0005], ["Si", 0.3332, 0.1667, 0.9993], ["Si", 0.5028, 0.5012, 0.001], ["Si", 0.6676, 0.8352, 0.0006], ["Si", 0.502, 0.001, 0.9986], ["Si", 0.6644, 0.3343, 0.9988], ["Si", 0.8372, 0.6676, 0.0003], ["Si", 0.8339, 0.165, 0.9992], ["C", 0.1674, 0.6675, 0.0133], ["C", 0.3349, 0.9998, 0.0119], ["C", 0.1678, 0.168, 0.0126], ["C", 0.3339, 0.4989, 0.0125], ["C", 0.4991, 0.8333, 0.0122], ["C", 0.4996, 0.3333, 0.013], ["C", 0.6703, 0.6692, 0.0126], ["C", 0.8339, 0.0001, 0.0133], ["C", 0.6674, 0.1681, 0.0116], ["C", 0.8337, 0.4993, 0.0122], ["C", 0.0014, 0.8355, 0.0124], ["C", 0.0002, 0.3336, 0.0121], ["Si", 0.1668, 0.6668, 0.0516], ["Si", 0.334, 0.9998, 0.051], ["Si", 0.167, 0.1672, 0.0513], ["Si", 0.333, 0.4991, 0.0514], ["Si", 0.4995, 0.8336, 0.0512], ["Si", 0.4998, 0.333, 0.0513], ["Si", 0.6678, 0.6673, 0.0515], ["Si", 0.8335, 0.0, 0.0515], ["Si", 0.6667, 0.1671, 0.0508], ["Si", 0.8331, 0.4993, 0.0511], ["Si", 0.0, 0.8337, 0.0513], ["Si", 0.9997, 0.3331, 0.051], ["C", 0.1667, 0.5, 0.0642], ["C", 0.3333, 0.8333, 0.0642], ["C", 0.1667, 1.0, 0.0642], ["C", 0.3333, 0.3333, 0.0642], ["C", 0.5, 0.6667, 0.0642], ["C", 0.5, 0.1667, 0.0642], ["C", 0.6667, 0.5, 0.0642], ["C", 0.8333, 0.8333, 0.0642], ["C", 0.6667, 1.0, 0.0642], ["C", 0.8333, 0.3333, 0.0642], ["C", 0.0, 0.6667, 0.0642], ["C", 0.0, 0.1667, 0.0642], ["Si", 0.1667, 0.5, 0.1029], ["Si", 0.3333, 0.8333, 0.1029], ["Si", 0.1667, 1.0, 0.1029], ["Si", 0.3333, 0.3333, 0.1029], ["Si", 0.5, 0.6667, 0.1029], ["Si", 0.5, 0.1667, 0.1029], ["Si", 0.6667, 0.5, 0.1029], ["Si", 0.8333, 0.8333, 0.1029], ["Si", 0.6667, 1.0, 0.1029], ["Si", 0.8333, 0.3333, 0.1029], ["Si", 0.0, 0.6667, 0.1029], ["Si", 0.0, 0.1667, 0.1029], ["C", 0.1667, 0.6667, 0.1158], ["C", 0.3333, 0.0, 0.1158], ["C", 0.1667, 0.1667, 0.1158], ["C", 0.3333, 0.5, 0.1158], ["C", 0.5, 0.8333, 0.1158], ["C", 0.5, 0.3333, 0.1158], ["C", 0.6667, 0.6667, 0.1158], ["C", 0.8333, 0.0, 0.1158], ["C", 0.6667, 0.1667, 0.1158], ["C", 0.8333, 0.5, 0.1158], ["C", 0.0, 0.8333, 0.1158], ["C", 0.0, 0.3333, 0.1158], ["Si", 0.1667, 0.6667, 0.1544], ["Si", 0.3333, 0.0, 0.1544], ["Si", 0.1667, 0.1667, 0.1544], ["Si", 0.3333, 0.5, 0.1544], ["Si", 0.5, 0.8333, 0.1544], ["Si", 0.5, 0.3333, 0.1544], ["Si", 0.6667, 0.6667, 0.1544], ["Si", 0.8333, 0.0, 0.1544], ["Si", 0.6667, 0.1667, 0.1544], ["Si", 0.8333, 0.5, 0.1544], ["Si", 0.0, 0.8333, 0.1544], ["Si", 0.0, 0.3333, 0.1544], ["C", 1.0, 0.5, 0.1671], ["C", 0.1667, 0.8333, 0.1671], ["C", 0.0, 0.0, 0.1671], ["C", 0.1667, 0.3333, 0.1671], ["C", 0.3333, 0.6667, 0.1671], ["C", 0.3333, 0.1667, 0.1671], ["C", 0.5, 0.5, 0.1671], ["C", 0.6667, 0.8333, 0.1671], ["C", 0.5, 1.0, 0.1671], ["C", 0.6667, 0.3333, 0.1671], ["C", 0.8333, 0.6667, 0.1671], ["C", 0.8333, 0.1667, 0.1671], ["Si", 1.0, 0.5, 0.2058], ["Si", 0.1667, 0.8333, 0.2058], ["Si", 0.0, 0.0, 0.2058], ["Si", 0.1667, 0.3333, 0.2058], ["Si", 0.3333, 0.6667, 0.2058], ["Si", 0.3333, 0.1667, 0.2058], ["Si", 0.5, 0.5, 0.2058], ["Si", 0.6667, 0.8333, 0.2058], ["Si", 0.5, 1.0, 0.2058], ["Si", 0.6667, 0.3333, 0.2058], ["Si", 0.8333, 0.6667, 0.2058], ["Si", 0.8333, 0.1667, 0.2058], ["C", 0.1667, 0.6667, 0.2187], ["C", 0.3333, 0.0, 0.2187], ["C", 0.1667, 0.1667, 0.2187], ["C", 0.3333, 0.5, 0.2187], ["C", 0.5, 0.8333, 0.2187], ["C", 0.5, 0.3333, 0.2187], ["C", 0.6667, 0.6667, 0.2187], ["C", 0.8333, 0.0, 0.2187], ["C", 0.6667, 0.1667, 0.2187], ["C", 0.8333, 0.5, 0.2187], ["C", 0.0, 0.8333, 0.2187], ["C", 0.0, 0.3333, 0.2187], ["H", 0.1667, 0.6667, 0.2406], ["H", 0.3333, 0.0, 0.2406], ["H", 0.1667, 0.1667, 0.2406], ["H", 0.3333, 0.5, 0.2406], ["H", 0.5, 0.8333, 0.2406], ["H", 0.5, 0.3333, 0.2406], ["H", 0.6667, 0.6667, 0.2406], ["H", 0.8333, 0.0, 0.2406], ["H", 0.6667, 0.1667, 0.2406], ["H", 0.8333, 0.5, 0.2406], ["H", 0.0, 0.8333, 0.2406], ["H", 0.0, 0.3333, 0.2406], ["O", 0.0055, 0.3313, 0.9241], ["O", 0.0188, 0.5181, 0.9663], ["Nb", 0.5018, 0.3235, 0.8753], ["Nb", 0.1923, 0.5099, 0.9402], ["Er", 0.8313, 0.9958, 0.6229], ["Er", 0.5245, 0.658, 0.8929], ["O", 0.6528, 0.4579, 0.6466], ["Er", 0.4296, 0.8724, 0.747], ["O", 0.6396, 0.8824, 0.7641], ["O", 0.7733, 0.9125, 0.8228], ["O", 0.5276, 0.3826, 0.9185], ["Nb", 0.0025, 0.8212, 0.6221], ["O", 0.6829, 0.1638, 0.922], ["O", 0.8376, 0.023, 0.9211], ["O", 0.1566, 0.3518, 0.701], ["O", 0.8642, 0.1769, 0.5943], ["O", 0.1413, 0.6343, 0.9207], ["O", 0.3829, 0.1353, 0.8913], ["O", 0.1713, 0.4838, 0.6386], ["O", 0.0072, 0.0197, 0.9667], ["Nb", 0.9985, 0.34, 0.623], ["O", 0.335, 0.1623, 0.9664], ["O", 0.2994, 0.9698, 0.7542], ["O", 0.4648, 0.6829, 0.8477], ["O", 0.0886, 0.6085, 0.8158], ["O", 0.6363, 0.9571, 0.6426], ["O", 0.3026, 0.1821, 0.6868], ["O", 0.5451, 0.8503, 0.9138], ["O", 0.1589, 0.5053, 0.8568], ["O", 0.3416, 0.1566, 0.5931], ["Er", 0.3191, 0.5534, 0.6904], ["O", 0.3478, 0.6625, 0.5935], ["O", 0.1698, 0.9807, 0.6391], ["Er", 0.4771, 0.1692, 0.9374], ["O", 0.8461, 0.6615, 0.966], ["O", 0.8411, 0.6577, 0.5945], ["Er", 0.1006, 0.2798, 0.78], ["O", 0.1159, 0.8918, 0.7974], ["O", 0.8464, 0.0266, 0.7077], ["O", 0.9711, 0.2884, 0.8152], ["O", 0.8415, 0.5071, 0.9236], ["O", 0.0113, 0.0479, 0.7874], ["O", 0.0595, 0.0341, 0.8492], ["Nb", 0.3487, 0.0361, 0.6218], ["O", 0.9784, 0.9656, 0.5939], ["Nb", 0.0153, 0.1487, 0.9386], ["O", 0.4808, 0.4829, 0.6891], ["O", 0.0776, 0.0168, 0.7294], ["O", 0.5147, 0.0076, 0.9643], ["O", 0.528, 0.3318, 0.8386], ["O", 0.1641, 0.8487, 0.5936], ["O", 0.3655, 0.4035, 0.8713], ["O", 0.9134, 0.2141, 0.7555], ["O", 0.6476, 0.5653, 0.868], ["O", 0.2309, 0.8763, 0.8498], ["Nb", 0.1719, 0.0348, 0.761], ["O", 0.1585, 0.3323, 0.9652], ["O", 0.8857, 0.7294, 0.8304], ["Nb", 0.341, 0.4917, 0.6182], ["O", 0.8069, 0.441, 0.8277], ["O", 0.6791, 0.3342, 0.8843], ["Nb", 0.6611, 0.9733, 0.9401], ["O", 0.382, 0.8235, 0.798], ["Nb", 0.7041, 0.5486, 0.8325], ["Nb", 0.4859, 0.8329, 0.6224], ["O", 0.6129, 0.0622, 0.7296], ["Er", 0.5708, 0.7809, 0.8039], ["Nb", 0.7693, 0.0473, 0.7393], ["O", 0.3515, 0.6981, 0.7211], ["O", 0.4795, 0.9854, 0.5942], ["Nb", 0.4483, 0.3274, 0.6689], ["O", 0.609, 0.5966, 0.8075], ["O", 0.5246, 0.5164, 0.9676], ["Nb", 0.0233, 0.6923, 0.9397], ["O", 0.6881, 0.6776, 0.9209], ["O", 0.904, 0.3298, 0.8721], ["O", 0.9644, 0.6468, 0.6377], ["O", 0.1268, 0.1291, 0.9135], ["O", 0.65, 0.8476, 0.5942], ["O", 0.1529, 0.8209, 0.9666], ["O", 0.6501, 0.3409, 0.9652], ["Nb", 0.8303, 0.3358, 0.9063], ["O", 0.4783, 0.4944, 0.5929], ["Nb", 0.6618, 0.5279, 0.9417], ["Nb", 0.2133, 0.8067, 0.8153], ["O", 0.4489, 0.6549, 0.6417], ["Nb", 0.9689, 0.4225, 0.8363], ["Nb", 0.9528, 0.9295, 0.8199], ["O", 0.3445, 0.8619, 0.6376], ["Nb", 0.3124, 0.4942, 0.8432], ["O", 0.4726, 0.1704, 0.6452], ["O", 0.2792, 0.4481, 0.8073], ["O", 0.3321, 0.5302, 0.9172], ["O", 0.6732, 0.3521, 0.5935], ["O", 0.8461, 0.3518, 0.6396], ["O", 0.3175, 0.644, 0.9672], ["Er", 0.1573, 0.9845, 0.8825], ["O", 0.9896, 0.1896, 0.6442], ["O", 0.9812, 0.4767, 0.594], ["O", 0.0414, 0.819, 0.9132], ["O", 0.8336, 0.1474, 0.9661], ["Er", 0.072, 0.1396, 0.6922], ["O", 0.3349, 0.3496, 0.6411], ["O", 0.2651, 0.2295, 0.7664], ["Nb", 0.789, 0.478, 0.6228], ["O", 0.1685, 0.3549, 0.5937], ["O", 0.8794, 0.8502, 0.6432], ["O", 0.6622, 0.8452, 0.967]]}, "definitions": "The barrier for holes is the channel's valence edge less the insulator's, and that for electrons is the insulator's conduction edge less the channel's. By our own rule, the glass's valence edge passes over one filled level for every 20 anions, which in oxides usually puts it 0.2 to 0.7 eV under the highest, and with nitrogen can put it further. Its conduction edge passes over up to as many empty levels that are spread over fewer than ten atoms.", "run_times": ["r²SCAN and HSE06 on the channel's crystal in our DFT code (8 atoms): 8 s on 16 vCPUs (Intel Xeon).", "melt, quench and vibrations of the glass with PET-MAD, 6 runs (96 atoms): 1,705 to 2,179 s each on 4 vCPUs (AMD EPYC).", "r²SCAN relaxation of the glass in our DFT code, 6 runs (96 atoms): 264 to 790 s each on 16 vCPUs (AMD EPYC).", "levels of the glass in our DFT code, once with HSE06 and twice with dielectric-dependent PBE0, 6 runs (96 atoms): 231 to 431 s each on 16 vCPUs (AMD EPYC).", "melt and quench of the insulator on the channel with PET-MAD, 10 runs (276 atoms): 1,157 to 3,729 s each on 16 vCPUs (AMD EPYC).", "r²SCAN relaxation of the stack in our DFT code, 10 runs (372 atoms): 240 to 647 s each on 16 vCPUs (AMD EPYC, Intel Xeon)."]}